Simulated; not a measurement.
{"formula": "Mg2FeIr5Si2", "space_group": "P4/mbm", "property": "orbital make-up of the electronic states", "method": {"name": "r²SCAN, with Löwdin's projections of the states", "program": "our DFT code", "known_error": "In our tests on 61 crystals, our DFT code and VASP agreed within 0.05 eV on a centre and 1 point on a share nine times in ten, but another choice of orbitals often changes a share by 10 to 60% of itself, and typically moves a centre by 0.1 eV, or by 0.3 for an early metal's d and 0.7 for a metal's p."}, "notes": ["Our DFT code projects the states on free atoms' orbitals, made orthogonal by Löwdin's method, and our own script averages over energy, so counts and shares are approximate.", "A shell's centre is the mean energy of the middle 80% of its filled states, over all its element's atoms, and its marks are the means around their 10% and 90% points. Its count includes its share of the bonds, so a formally empty shell has one too.", "Energies are from the Fermi level, and states are counted down to −12 eV, or −17 for Si 3p. A shell may have gaps between its marks, so its centre is a mean and needn't be a level. Weight in a distant band can pull a mark far out, and the centre too.", "Densities of states are of both spins, and are converged to about 5%, except beside narrow peaks and in dips. Those at the Fermi level are averaged over about 0.1 eV, so beside a steep edge they take in its tail.", "The rest of the states lies in shells that aren't named, such as most elements' outer s, or in no orbital, as between the atoms. Most metals' empty p shells aren't projected on, so their neighbours' counts and shares take in part of that weight.", "These states are calculated without spin–orbit coupling, which would split Ir 5d.", "The remaining notes are on the crystal's structure and ground state.", "r²SCAN puts the magnetic metals Cr, Fe and Co too low in energy beside many of their compounds, so one that has been made can seem unstable, most of all where that element is among its competing phases.", "r²SCAN can give a metal moments that are too large, or that the real one lacks, and can choose the wrong order."], "structure": {"cell": {"a": 9.43, "c": 3.296}, "sites": [["Mg", "4g", 0.1713, 0.6713, 0], ["Fe", "2a", 0, 0, 0], ["Ir", "2c", 0, 0.5, 0.5], ["Ir", "8j", 0.0716, 0.2025, 0.5], ["Si", "4g", 0.37, 0.87, 0]], "relaxed_in": "r²SCAN", "starting_structure": "a calculated one from the Alexandria database"}, "values": {"filled_shells": {"Fe 3d": {"electrons_per_atom": 6.4, "centre_eV": -4.0, "lower_mark_eV": -5.6, "upper_mark_eV": -1.5}, "Ir 5d": {"electrons_per_atom": 8.3, "centre_eV": -3.18, "lower_mark_eV": -5.9, "upper_mark_eV": -1.0}, "Si 3p": {"electrons_per_atom": 2.9, "centre_eV": -5.37, "lower_mark_eV": -7.7, "upper_mark_eV": -1.8}}, "states_at_the_fermi_level_per_eV_per_atom": 0.25, "mean_states_per_eV_per_atom_in_ranges_from_the_fermi_level": {"−1.5 to 0 eV": 0.64, "−0.3 to 0 eV": 0.26, "0 to 0.3 eV": 0.28, "0 to 1.5 eV": 0.46}, "shares_at_the_fermi_level_percent": {"Ir 5d": 58, "Si 3p": 11, "Fe 3d": 7, "the rest": 24}, "states_at_the_fermi_level_per_eV_per_atom_of_its_element": {"Fe 3d": 0.16, "Ir 5d": 0.29, "Si 3p": 0.14}}, "ground_state": {"method": "r²SCAN", "program": "our DFT code", "energy_above_hull_meV_per_atom": 64, "magnetic_order": "ferromagnetic"}, "notes_on_the_results": {"notes": ["Within 1.5 eV of the Fermi level the density of states, per eV and atom and averaged over about 0.1 eV, is highest (1.06) at the lower end of that range. Within 1.5 eV of the Fermi level it is lowest (0.24) at −0.05 eV."]}, "run_times": {"this_property": ["Our DFT code, r²SCAN single point with density of states (20 atoms, 176 k-points, 980-point k-mesh for the density of states, spin-polarised): 2.9 min on 16 vCPUs (Intel Xeon)."]}}